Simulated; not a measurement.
{"formula": "HgIn2SnBr4", "space_group": "C2/m", "property": "Mössbauer parameters", "of": {"nucleus": "119Sn"}, "method": {"name": "r²SCAN+rVV10", "program": "dft", "known_error": "In our tests its isomer shifts missed 27 measured ones by 0.12 mm/s on average, and its splittings were typically a quarter off, and too large for tin(II)."}, "notes": ["The parameters are for atoms at rest. Velocities are for the γ ray of 23.87 keV. The splitting has the sign of eQVzz, for the excited level's tabulated quadrupole moment Q of −132 mb (Stone, IAEA, INDC(NDS)-0833, 2021).", "The isomer shift is against CaSnO₃ or SnO₂, from the density at the nucleus by a straight line that is fitted to the measured shifts of 27 sites. How well it ranks similar crystals hasn't been tested.", "Spin–orbit coupling is left out, which can move the gradients at and beside Hg, In and Sn. In our tests it moved some heavy elements' by next to nothing, and Bi's in Bi₂Se₃ by over half."], "caution": "The crystal's structure or ground state is in some doubt; see the notes after the results.", "values": {"sites": {"Sn": {"isomer_shift_mm_per_s": 4.21, "quadrupole_splitting_mm_per_s": -0.15, "Vzz_1e21_V_per_m2": 1.81, "asymmetry": 0.02, "Vzz_axis": "at 88° to its shortest bond (to Br)"}}}, "structure": {"cell": {"a": 12.961, "b": 4.463, "c": 9.356, "beta": 112.76}, "sites": [["Hg", "2a", 0, 0, 0], ["In", "4i", 0.3219, 0, 0.81], ["Sn", "2d", 0, 0.5, 0.5], ["Br", "4i", 0.1268, 0, 0.4329], ["Br", "4i", 0.3409, 0, 0.174]], "relaxed_in": "r²SCAN+rVV10", "starting_structure": "a calculated one from the Alexandria database"}, "ground_state": {"method": "r²SCAN+rVV10", "program": "dft", "energy_above_hull_meV_per_atom": 31, "magnetic_order": "none"}, "notes_on_the_results": {"notes": ["By Löwdin's projections, Sn's valence shell holds 1.96 s and 1.46 p electrons, of which the p orbital along the axis of Vzz holds 0.47 electrons, and the two across it 0.49 each on average. These counts move charge from anions to cations, so they compare only between sites with like neighbours, and to about 0.03 electron. In our tests an imbalance of under 0.2 electron followed the gradient poorly. In a few test crystals an s electron was worth about +3.6 mm/s of shift, and a p electron −0.4.", "The remaining notes are on the crystal's structure and ground state.", "At its size, the gap in r²SCAN+rVV10 is typically 20 to 40% too narrow, by our tests, and can be under half the real one."]}, "run_times": {"this_property": ["r²SCAN+rVV10 single point with electric field gradients (8 atoms, 180 k-points): 32 s on 4 vCPUs (Intel Xeon).", "r²SCAN+rVV10 single point (8 atoms, 180 k-points): 26 s on 4 vCPUs (Intel Xeon).", "Together these used 3.9 vCPU-minutes."]}}